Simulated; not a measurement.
{"formula": "CaPt5P2", "space_group": "Immm", "property": "Bader charges", "method": {"name": "r²SCAN, with Bader's analysis of the density", "program": "our DFT code", "known_error": "In our tests on over 100 crystals, our DFT code's and VASP's mean charges of an element differed by 0.01 e in the median, and by about 0.3 e at most, in perchlorates, where our DFT code's match a calculation with all the electrons."}, "notes": ["Sites are numbered by element in the order of the structure's list, and are given only where an element's atoms differ by 0.05 e or more.", "A Bader charge is not an oxidation state: in a salt it's usually smaller, and in an alloy it also counts how the atoms share the space.", "Our own script averages the atoms' charges, and gives any maximum of the density on a bond between two like atoms of a non-metal or metalloid to those atoms.", "Electrons between the atoms, as in an electride, count as an atom's unless the density has a maximum there.", "The values leave out spin–orbit coupling."], "structure": {"cell": {"a": 4.073, "b": 6.916, "c": 9.42}, "sites": [["Ca", "2a", 0, 0, 0], ["Pt", "2d", 0.5, 0, 0.5], ["Pt", "8l", 0, 0.2068, 0.3511], ["P", "4j", 0.5, 0, 0.2515]], "relaxed_in": "r²SCAN", "starting_structure": "a calculated one from the Alexandria database"}, "values": {"mean_charges_e": {"Ca": 1.48, "Pt": -0.36, "P": 0.16}, "charges_of_unlike_sites_e": {"Pt1": -0.28, "Pt2": -0.38}, "mean_basin_volumes_Å3": {"Ca": 12.8, "Pt": 18.7, "P": 13.1}}, "ground_state": {"method": "r²SCAN", "program": "our DFT code", "energy_above_hull_meV_per_atom": 94, "magnetic_order": "none"}, "run_times": {"this_property": ["Our DFT code, r²SCAN single point with Bader charges (8 atoms, 720 k-points): 65 s on 4 vCPUs (Intel Xeon)."]}}